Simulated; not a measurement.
{"formula": "Hg2P2Se6", "space_group": "C2/c", "property": "point defect", "of": {"defect": "I on Se's site", "site": ["Se", "8f", 0.2142, 0.1096, 0.1583]}, "method": {"name": "HSE06 supercell at one k-point, with the atoms held where r²SCAN+rVV10 left them after a search in PBEsol, and corrected for its size", "program": "VASP 6.6.1, with our DFT code for the band gap and the permittivities, and pydefect 0.10.1 for the correction"}, "notes": ["Only the nearest neighbours are listed, so longer bonds may be left out.", "The remaining notes are on the crystal's structure and ground state.", "The gap in r²SCAN+rVV10 is typically 20 to 30% too narrow, by our tests."], "structure": {"cell": {"a": 6.572, "b": 11.445, "c": 13.691, "beta": 98.28}, "sites": [["Hg", "8f", 0.1765, 0.0918, 0.4393], ["P", "8f", 0.206, 0.2339, 0.9168], ["Se", "8f", 0.1188, 0.4186, 0.1227], ["Se", "8f", 0.1279, 0.1996, 0.6124], ["Se", "8f", 0.2142, 0.1096, 0.1583]], "relaxed_in": "r²SCAN+rVV10", "starting_structure": "a measured one from the Crystallography Open Database"}, "values": {"host_band_gap_eV": 1.9, "stable_charges": [1, -1], "transition_levels": [{"charges": "+1/-1", "above_valence_band_eV": 1.44, "below_conduction_band_eV": 0.45}]}, "ground_state": {"method": "r²SCAN+rVV10", "program": "our DFT code", "energy_above_hull_meV_per_atom": 0, "magnetic_order": "none"}, "notes_on_the_results": {"notes": ["Charges from +1 to −1 were calculated, in a supercell of 60 atoms whose images lie 11.4 Å apart. There, at one mean-value k-point, away from Γ, VASP relaxed twelve defect structures with PBEsol, and then, with r²SCAN+rVV10, the best at each charge that the defect held. A relaxation stops, often at its first step in the second functional, once it is predicted to gain under 4 meV more in the first or 8 meV in the second, and that gain is counted. One that runs out of steps may have up to 50 meV left. The size correction (after Kumagai and Oba) uses a static permittivity taken as 7.7 to 17.9 by axis. In our DFT code's perturbation theory with r²SCAN a polar vibration is too near zero in frequency to fix the permittivity, and that vibration is taken as real and very soft. Of three sites it is on the one that is lowest at a charge of +1, by 0.25 and 0.28 eV in PBEsol. Its other charges were started only there, and on another site its levels may differ.", "VASP then ran HSE06 on four of the defect's structures and on the perfect cell, with the atoms held. Those are the states that were stable in r²SCAN or might become so, and the hybrid hasn't tested any other charge. The valence-band top is the perfect cell's highest level, moved by r²SCAN's step from its k-point to the true top, and the gap of 1.9 eV is HSE06's by our DFT code. These values leave out spin–orbit coupling, which narrows the ground state's gap by 0.04 eV.", "As the Fermi level rises through the gap, the defect's charge goes from +1 to −1. (+1/−1) lies 1.44 eV above the valence-band top and 0.45 eV below the conduction-band bottom. It takes more than one electron at once (negative U), and there the charge 0 lies 0.15 eV higher.", "Counting from the valence-band top, the study from r²SCAN+rVV10's energies, in the same gap, has (+1/−1) at 1.32 eV.", "At a charge of +1, it has 1 P at 2.44 Å, where Se had 1 P at 2.17 Å, and one Hg atom has moved 0.8 Å away from the defect's site. At a charge of −1, it has 2 Hg at 2.84 to 3.38 Å, 1 P at 3.15 Å and 3 Se at 3.41 to 3.46 Å, where Se had 1 P at 2.17 Å, 1 Hg at 2.73 Å and 1 Se at 3.62 Å, and lies 1.0 Å off the site."], "on_the_method": {"known_error": "Twenty donors' levels were 0.13 eV from measured ones on average, but the eight deeper than 0.1 eV were 0.3 off and the worst 1.2."}}, "run_times": {"this_property": ["Our DFT code, r²SCAN single point (20 atoms, 24 k-points): 17 s on 4 vCPUs (AMD EPYC).", "Our DFT code, r²SCAN single point (20 atoms, 105 k-points): 13 s on 16 vCPUs (AMD EPYC).", "Our DFT code, r²SCAN single point with band energies, 3 runs (20 atoms): from 7 s (45 k-points, bands at 4 k-points) to 27 s (24 k-points, bands at 67 k-points) on 16 vCPUs, summing to 53 s.", "Our DFT code, r²SCAN single point with band energies, 2 runs (20 atoms, 24 k-points): 19 s (bands at 5 k-points) and 24 s (bands at 8 k-points) on 4 vCPUs (AMD EPYC).", "Our DFT code, HSE06 single point with band energies (20 atoms, 30 k-points, bands at 4 k-points): 3.0 min on 32 vCPUs (Intel Xeon).", "Our DFT code, r²SCAN DFPT Γ-point phonons, permittivity and Born charges with their ground state (20 atoms, 50 k-points, further k-points of its own for the field's response): 1.8 min on 16 vCPUs (AMD EPYC).", "pydefect, finite-size charge corrections, 32 runs: 2 to 5 s each on 4 vCPUs, summing to 89 s.", "Its runs, timed or not, include those on the perfect crystal, and the semilocal search for the defect's structures."]}}